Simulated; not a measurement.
{"formula": "Tl2GeF4", "space_group": "Fmm2", "property": "electric field gradients and quadrupole couplings", "method": {"name": "r²SCAN", "program": "dft", "known_error": "In our tests on 74 crystals, 83 quadrupole couplings of various elements lay typically 10% from the measured ones, and within 25% four times in five, though small ones can be far off."}, "notes": ["The gradients are for atoms at rest. Vzz is the tensor's principal value of largest size. A coupling is the size of eQVzz/h, for the isotope's tabulated quadrupole moment Q (Stone, IAEA, INDC(NDS)-0833, 2021). A site's number counts its element's sites in the structure's order.", "Spin–orbit coupling is left out, which can move the gradients at and beside Tl. In our tests it moved some heavy elements' by next to nothing, and Bi's in Bi₂Se₃ by over half.", "We haven't compared a gradient at Tl with measurement, so the known error doesn't cover it.", "The remaining notes are on the crystal's structure and ground state.", "Without spin–orbit coupling, the gap in r²SCAN of a halide of Tl or Pb is typically about 10% too narrow.", "With spin–orbit coupling a gap in r²SCAN is usually too narrow, so it needn't be nearer the real one than the gap without."], "values": {"sites": {"Tl": {"Vzz_1e21_V_per_m2": 5.26, "asymmetry": 0.26}, "Ge": {"Vzz_1e21_V_per_m2": -17.8, "asymmetry": 0.27, "Vzz_axis": "along c", "isotope": "73Ge", "quadrupole_coupling_size_MHz": 84.2, "highest_NQR_line_MHz": 13.9}, "F1": {"Vzz_1e21_V_per_m2": 4.8, "asymmetry": 0.23}, "F2": {"Vzz_1e21_V_per_m2": 10.5, "asymmetry": 0.01}}}, "structure": {"cell": {"a": 7.805, "b": 9.978, "c": 8.16}, "sites": [["Tl", "8b", 0.25, 0.25, 0], ["Ge", "4a", 0, 0, 0.2293], ["F", "8c", 0, 0.2053, 0.2797], ["F", "8d", 0.1764, 0, 0.3793]], "relaxed_in": "r²SCAN", "starting_structure": "a calculated one from the Alexandria database"}, "ground_state": {"method": "r²SCAN", "program": "dft", "energy_above_hull_meV_per_atom": 96, "magnetic_order": "none"}, "notes_on_the_results": {"notes": ["By Löwdin's projections, Ge's p orbital along the axis of Vzz holds 0.68 electrons, and the two across it 0.38 each on average. These counts move charge from anions to cations, so they compare only between sites with like neighbours, and to about 0.03 electron. In our tests such counts followed large changes of a gradient, but not always those of about 10%."]}, "run_times": {"this_property": ["r²SCAN single point with electric field gradients (7 atoms, 245 k-points): 15 s on 4 vCPUs (Intel Xeon).", "r²SCAN single point (7 atoms, 245 k-points): 22 s on 4 vCPUs (Intel Xeon).", "Together these used 2.5 vCPU-minutes."]}}